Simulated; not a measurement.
{"formula": "Rb2TiF8", "space_group": "C2/m", "property": "electric field gradients and quadrupole couplings", "method": {"name": "r²SCAN", "program": "dft", "known_error": "In our tests on 74 crystals, 83 quadrupole couplings of various elements lay typically 10% from the measured ones, and within 25% four times in five, though small ones can be far off."}, "notes": ["The gradients are for atoms at rest. Vzz is the tensor's principal value of largest size. A coupling is the size of eQVzz/h, for the isotope's tabulated quadrupole moment Q (Stone, IAEA, INDC(NDS)-0833, 2021). A site's number counts its element's sites in the structure's order.", "The remaining notes are on the crystal's structure and ground state.", "The gap of a halide in r²SCAN is typically 25 to 35% too narrow, by our tests."], "caution": "Some of these results are doubtful; see the notes after them.", "values": {"sites": {"Rb": {"Vzz_1e21_V_per_m2": -3.44, "asymmetry": 0.99, "isotope": "87Rb", "quadrupole_coupling_size_MHz": 11.1, "highest_NQR_line_MHz": 6.41}, "Ti": {"Vzz_1e21_V_per_m2": 1.69, "asymmetry": 0.16, "Vzz_axis": "towards a neighbouring F", "isotope": "49Ti", "quadrupole_coupling_size_MHz": 10.1, "highest_NQR_line_MHz": 2.15}, "F1": {"Vzz_1e21_V_per_m2": 4.73, "asymmetry": 0.23}, "F2": {"Vzz_1e21_V_per_m2": 61.5, "asymmetry": 0.02}, "F3": {"Vzz_1e21_V_per_m2": 3.92, "asymmetry": 0.08}}}, "structure": {"cell": {"a": 10.697, "b": 5.847, "c": 7.136, "beta": 117.84}, "sites": [["Rb", "4i", 0.2464, 0, 0.7347], ["Ti", "2a", 0, 0, 0], ["F", "4i", 0.1523, 0, 0.2788], ["F", "4i", 0.4785, 0, 0.3902], ["F", "8j", 0.0899, 0.225, 0.9213]], "relaxed_in": "r²SCAN", "starting_structure": "a calculated one from the Alexandria database"}, "ground_state": {"method": "r²SCAN", "program": "dft", "energy_above_hull_meV_per_atom": 41, "magnetic_order": "none"}, "notes_on_the_results": {"notes": ["Where the asymmetry is near 1, Vzz's sign and axis say little."]}, "run_times": {"this_property": ["r²SCAN single point with electric field gradients (11 atoms, 192 k-points): 23 s on 4 vCPUs (Intel Xeon)."]}}